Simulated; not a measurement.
{"material": "amorphous Zn₆₅Al₁₄Si₁₃Sn₈ oxide", "nominal_atomic_percent": {"Al": 6.14, "O": 56.14, "Si": 5.7, "Sn": 3.51, "Zn": 28.51}, "how_its_cells_were_made": "The learned potential PET-MAD-S 1.6 cooled 6 melts of about 99 atoms (starting temperature 2400 to 2800 K) at 52 to 62 K/ps, with its pressure corrected to DFT's, to 45% of their starting temperature, and then to 300 K in a few ps. VASP, in r²SCAN+rVV10 without spin, then relaxed each glass's atoms and volume at 0 K. Springs kept the hot anions from pairing. So fast a quench leaves more disorder than a real glass has, and the composition may really crystallise or unmix.", "cell": "Number 3 of 6. One cell's values scatter about the glass's.", "atoms_in_the_cell": {"Al": 6, "O": 55, "Si": 6, "Sn": 3, "Zn": 28}, "structure": {"method": "A learned potential's quench, last relaxed in r²SCAN+rVV10 by our DFT code.", "cubic_cell_side_angstrom": 10.686, "positions_angstrom": {"Al": [[1.05, 5.01, 1.91], [2.86, 3.7, 7.84], [0.77, 7.92, 3.33], [7.83, 9.0, 0.88], [7.7, 10.26, 8.58], [5.38, 8.13, 2.51]], "O": [[3.37, 1.13, 1.35], [8.78, 2.24, 0.2], [6.18, 9.48, 8.18], [3.12, 6.09, 5.53], [1.6, 8.83, 2.07], [5.63, 5.35, 5.63], [1.19, 3.82, 0.38], [8.1, 7.6, 5.81], [10.32, 3.34, 8.14], [9.06, 1.73, 6.2], [1.17, 0.74, 7.17], [6.17, 9.47, 0.45], [1.22, 6.19, 3.31], [7.54, 10.48, 4.96], [0.49, 6.03, 6.19], [3.41, 8.09, 9.82], [4.99, 3.89, 2.7], [2.22, 3.54, 6.25], [9.3, 6.25, 8.89], [7.17, 8.01, 2.53], [8.83, 10.1, 1.78], [2.6, 10.44, 9.27], [4.86, 9.77, 2.79], [10.02, 10.46, 4.81], [7.88, 5.08, 3.74], [8.47, 4.48, 6.51], [7.38, 3.8, 9.3], [9.96, 4.92, 1.79], [7.13, 5.25, 1.05], [2.0, 0.55, 3.99], [6.38, 6.82, 8.96], [1.04, 8.42, 5.02], [0.85, 8.36, 9.06], [0.34, 0.97, 9.74], [8.3, 2.35, 3.23], [8.64, 7.36, 0.53], [4.4, 0.28, 5.79], [2.77, 8.8, 7.33], [7.55, 1.34, 8.76], [5.12, 7.79, 6.24], [1.96, 6.05, 0.73], [2.48, 2.3, 8.88], [3.8, 4.21, 0.2], [0.1, 3.4, 4.77], [5.97, 1.96, 0.11], [0.1, 1.39, 2.03], [2.02, 3.84, 2.99], [4.81, 7.05, 3.75], [2.24, 5.03, 8.82], [8.6, 9.57, 9.93], [8.82, 9.99, 7.25], [6.54, 2.72, 5.27], [4.59, 3.54, 8.05], [4.75, 7.19, 1.15], [9.66, 7.62, 3.43]], "Si": [[2.34, 8.86, 8.9], [1.62, 0.92, 8.73], [4.67, 6.59, 5.26], [8.87, 0.15, 5.89], [7.36, 2.33, 10.06], [2.34, 4.82, 10.4]], "Sn": [[1.61, 4.84, 4.84], [7.7, 5.75, 9.91], [8.49, 6.28, 2.3]], "Zn": [[2.84, 7.76, 0.99], [5.34, 8.16, 9.94], [9.83, 8.0, 9.63], [7.5, 5.77, 5.5], [9.98, 7.45, 5.53], [1.96, 7.35, 6.46], [1.05, 2.17, 3.56], [1.21, 10.31, 5.55], [6.8, 7.78, 7.3], [3.56, 2.9, 2.0], [10.67, 2.89, 9.95], [9.4, 3.08, 1.87], [4.49, 2.71, 9.79], [1.78, 0.12, 1.96], [8.78, 3.34, 4.89], [6.62, 3.45, 3.4], [4.59, 9.52, 6.98], [0.42, 2.46, 6.54], [9.77, 0.33, 0.36], [9.24, 0.62, 3.17], [10.08, 5.16, 7.53], [3.77, 10.58, 4.05], [7.96, 8.75, 4.14], [8.4, 2.9, 7.65], [5.11, 5.34, 1.49], [6.05, 0.94, 5.32], [5.58, 3.66, 6.53], [5.03, 0.2, 1.1]]}}, "density": {"method": "The volume that VASP's r²SCAN+rVV10 gave after the learned potential's quench.", "known_error": "It was 4% from the measured density (root mean square) in 45 oxide glasses and dense films.", "g_per_cm3": 4.62}, "thermal_conductivity": {"method": "Calculated by the harmonic theory of Allen and Feldman, in r²SCAN+rVV10 without spin, by our plane-wave PAW DFT code. That relaxed the cell's atoms again at its volume, to 0.003 eV/Å, and found its force constants by perturbation theory, at 500 eV and Γ. They were interpolated to 4×4×4 wavevectors, with the long-ranged forces of the Born charges. A mode's diffusivity sums its couplings to the others by the heat flux, and we gave that sum's delta function a Gaussian's standard deviation of 1.1 meV, which is four spacings of the lower half of the modes. The modes have Bose–Einstein statistics, and the structure is frozen at every temperature. Anharmonicity, the long free paths of sound waves, any electrons' heat and a film's interfaces are left out.", "known_error": "It usually reads low, and it failed its check on films. For about 55 bulk oxide glasses at room temperature, it gave a median 0.8 of the measured value, and 0.65 to 1.1 for eight in ten. About a quarter of those were measured as diffusivities, which we multiplied by our own heat capacities. For 19 oxide and nitride films the median was 0.8 too, but that range was 0.5 to 1.6, and it predicted the changes between one laboratory's films no better than assuming none. In–Zn and In–Ga–Zn oxides read 0.45 to 0.75, and no oxide of Hf or Zr could be checked. Other temperatures are nearly unchecked, and the cold values can be much lower still, as Si₃N₄'s was at 100 K.", "at_300_k_w_per_m_k": 0.697, "along_x_y_and_z_at_300_k_w_per_m_k": [0.648, 0.718, 0.724], "by_temperature_w_per_m_k": {"100 K": 0.419, "150 K": 0.535, "200 K": 0.61, "250 K": 0.661, "300 K": 0.697, "400 K": 0.74, "500 K": 0.765, "600 K": 0.78}}, "dielectric_response": {"method": "Perturbation theory in r²SCAN+rVV10 by our DFT code, on a shifted 2×2×2 mesh, with the ions' part from the harmonic modes at Γ. One soft mode can dominate that part in a cell.", "known_error": "These weren't themselves checked against measurements. In 356 oxide cells both constants were a median 2% above those of a method in VASP, whose static constant erred by about 25% against measured oxides. That one was 1.6 to 1.8 times too high for five of nine films with much La or Zr, and only 0.4 to 0.6 of the four highest measured constants, those of Nb₂O₅, SrTa₂O₆, LaLuO₃ and a bismuth borate.", "electronic_dielectric_constant": 3.4, "static_dielectric_constant": 11.2, "mean_born_charges_e": {"Al": 2.71, "O": -1.9, "Si": 3.2, "Sn": 3.75, "Zn": 2.06}}, "run_times": ["r²SCAN+rVV10 relaxation, perturbation theory with a field and Allen–Feldman sums in our DFT code (98 atoms): 552 s on 16 vCPUs (AMD EPYC)."]}